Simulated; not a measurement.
{"formula": "Ba3Pb2(BO3)3Br", "space_group": "C222_1", "property": "refractive index and optical absorption", "method": {"name": "r²SCAN by independent particles, moved to HSE06's gap, without excitons, local fields, phonons or spin–orbit coupling", "program": "dft", "known_error": "In our tests on 54 crystals with direct gaps over 1.2 eV, it missed the refractive index measured below the gap by 3% on average, while Abbe numbers were about a quarter too high, and absorption near the edge was often only half the measured."}, "notes": ["If p, d or f levels of Pb form a band edge, spin–orbit coupling mixes them, which can brighten a weak or forbidden transition, though not one that parity forbids.", "The onsets share the error of HSE06's gap. In our tests on ten halides of Tl or Pb, HSE06 without spin–orbit coupling missed the measured gap by 0.3 eV on average, either way.", "In our tests on five halides of Tl or Pb, HSE06's gap with the coupling was 0.4 to 1.0 eV narrower than the measured one.", "The remaining notes are on the crystal's structure and ground state.", "The gap in r²SCAN is typically 20 to 30% too narrow, by our tests.", "With spin–orbit coupling a gap in r²SCAN is usually too narrow, so it needn't be nearer the real one than the gap without."], "caution": "Some of these results are doubtful; see the notes after them.", "values": {"refractive_index_at_long_wavelengths": 1.93, "electronic_permittivity": 3.71, "refractive_index_at_589_nm": 1.97, "refractive_index_at_589_nm_by_polarisation": {"along a": 1.97, "along b": 1.97, "along c": 1.98}, "birefringence_at_long_wavelengths": 0.008, "birefringence_at_589_nm": 0.01, "abbe_number": 28, "onset_of_direct_absorption_at_1_per_μm_eV": 4.48, "onset_above_band_gap_eV": 0.22, "onset_of_direct_absorption_at_10_per_μm_eV": 4.71, "direct_absorption_at_589_nm_per_μm": 0, "efficiency_of_an_ideal_solar_cell_0.5_μm_thick_by_direct_absorption_percent": 0.0}, "structure": {"cell": {"a": 10.576, "b": 14.161, "c": 8.139}, "sites": [["Ba", "4a", 0.2399, 0, 0], ["Ba", "4b", 0, 0.3481, 0.25], ["Ba", "4b", 0, 0.6485, 0.25], ["Pb", "8c", 0.1521, 0.1185, 0.4157], ["B", "4a", 0.619, 0, 0], ["B", "8c", 0.2121, 0.2179, 0.0422], ["O", "4a", 0.489, 0, 0], ["O", "8c", 0.139, 0.1622, 0.1439], ["O", "8c", 0.1636, 0.3033, 0.9892], ["O", "8c", 0.169, 0.3103, 0.4937], ["O", "8c", 0.1823, 0.4937, 0.8503], ["Br", "4b", 0, 0.9126, 0.25]], "relaxed_in": "r²SCAN", "starting_structure": "a calculated one from the Materials Project"}, "ground_state": {"method": "r²SCAN", "program": "dft", "energy_above_hull_meV_per_atom": 0, "magnetic_order": "none"}, "notes_on_the_results": {"notes": ["Every transition is moved up by 0.57 eV, which makes the least direct gap 4.31 eV, as in HSE06. The band gap in HSE06 is 4.27 eV, and without phonons nothing is absorbed between the two.", "The transition across r²SCAN's least direct gap, at Γ, is forbidden or nearly so: its Kane energy 2|p|²/m is under 0.01 eV. The first transition at that point whose mean Kane energy is 1 eV or more lies 0.51 eV higher.", "The polarisations' onsets lie close together: their spread, from where one reaches 1 per μm to where all do, is 0.01 eV.", "Up to 11 eV, the mean ε₂, smoothed, has peaks of 1.7 at 4.8 eV, 4.2 at 7.0 eV and 4.1 at 8.0 eV.", "Spin–orbit coupling, which is left out, narrows the least direct gap by 0.53 eV, and may move the onsets by as much."]}, "run_times": {"this_property": ["HSE06 single point with band energies (36 atoms, 3×3×3 k-mesh, bands at 6 k-points): 66 s on 32 vCPUs (AMD EPYC).", "r²SCAN single point with independent-particle optics, 2 runs (36 atoms, 36 k-points): 34 s (1 k-point for the optics, 97 empty bands) and 13 min (153 empty bands) on 16 vCPUs (AMD EPYC).", "Together these used 4.1 vCPU-hours."]}}